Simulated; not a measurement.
{"material": "amorphous Si₀.₈Ca₀.₂O₁.₈ on 4H-SiC", "family": "amorphous insulators on GaN and silicon carbide", "design": {"channel": "4H-SiC", "host": "Si", "guest": "Ca", "share": 0.2, "nitrogen": 0}, "what": "one periodic stack of amorphous Si₀.₈Ca₀.₂O₁.₈ and 4H-SiC(0001), with two interfaces", "formula": "Ca8C120H24O84Si152", "method": "Quenched from the melt with the learned potential PET-MAD, and partly relaxed in r²SCAN with the channel's inner planes held. The barriers use this stack's line-up, HSE06 edges for the channel, and dielectric-dependent PBE0 edges for the vibrating glass. The channel is two mirrored halves, whose backs are capped with hydrogen and face each other across a gap.", "check_against_measurements": {"summary": "Barriers for holes were compared with 18 photoemission values from three groups, mostly of simple oxides on GaN. A change of insulator within one group's values was 0.63 eV off, against 1.03 eV for predicting no change, but among the metal oxides alone it was hardly better than predicting no change. Barriers for electrons failed the same check (1.6 eV off, no better than no change), and oxynitrides, the interface's own dipole and the other properties are unchecked.", "properties": {"barrier for holes": {"bar": "missed, with an error in a change of 0.63 eV, where 0.5 was allowed and predicting no change gives 1.03", "least_change_taken_as_resolved": "0.65 eV"}}, "failed": {"barrier for electrons": "an error in a change of 1.63 eV, against a bar of 0.50 and 1.60 for predicting no change"}}, "known_limit": "Against 12 measured cases on GaN and SiC, ten of this method's conduction edges were within about 0.8 eV, as often high as low. MgO's was about 3 eV too low, and that of an oxide of Al and Ti 1.5 eV too high. So a change in the barrier for electrons between insulators was no better than predicting none.", "caveats": ["By our own rule, a cell is partly crystallised if its cations' strongest Bragg peak is over half a perfect crystal's. Glassy ones have 0.15 to 0.4 of it, and some lie between.", "The hybrid's gaps of these glasses can miss those of real films by about 2 eV either way. Silica's is 9.9 eV against a measured 8.9 (Afanas'ev and Stesmans, 2000), and MgO's barriers on GaN are 2.3 eV for holes and 0.1 for electrons, against a measured 1.2 and 2.8 (Supardan and colleagues, 2019)."], "against_photoemission": "This very pair wasn't compared. In the check's SiO₂ on 4H-SiC, the insulator's conduction edge over the channel's valence edge is 0.13 eV above one group's measured value, and the barrier for holes is 0.88 eV above one group's measured value. This design may miss by another amount.", "quench_ps": 13.8, "partly_crystallised": false, "strongest_bragg_peak_of_the_cations": 0.171, "barriers_ev": {"electrons": 2.108, "holes": 3.128}, "r2scan_gap_at_one_k_point_ev": 1.73, "largest_force_left_ev_angstrom": 0.126, "structure_from_learned_potential": {"lattice_angstrom": [[9.228, 5.328, 0.0], [-9.228, 5.328, 0.0], [0.0, 0.0, 46.292]], "sites_fractional": [["Si", 0.9984, 0.4957, 0.5933], ["Si", 0.1652, 0.8389, 0.5938], ["Si", 0.9986, 0.0004, 0.5917], ["Si", 0.1642, 0.3321, 0.5899], ["Si", 0.3334, 0.669, 0.593], ["Si", 0.3265, 0.1616, 0.5927], ["Si", 0.4977, 0.4993, 0.5941], ["Si", 0.6604, 0.8324, 0.5926], ["Si", 0.4967, 0.9986, 0.5916], ["Si", 0.6631, 0.3336, 0.5937], ["Si", 0.8305, 0.6707, 0.5915], ["Si", 0.8307, 0.1647, 0.5906], ["C", 0.1637, 0.6673, 0.581], ["C", 0.3316, 0.9992, 0.5783], ["C", 0.1643, 0.1662, 0.5774], ["C", 0.3314, 0.5015, 0.579], ["C", 0.497, 0.8329, 0.5775], ["C", 0.4967, 0.3308, 0.5796], ["C", 0.6627, 0.6671, 0.5787], ["C", 0.8297, 0.9971, 0.5788], ["C", 0.6641, 0.1674, 0.5792], ["C", 0.8322, 0.5001, 0.5803], ["C", 0.9992, 0.8343, 0.5781], ["C", 0.9972, 0.3327, 0.5771], ["Si", 0.1661, 0.6669, 0.5386], ["Si", 0.3329, 0.9997, 0.5378], ["Si", 0.1665, 0.1665, 0.5373], ["Si", 0.3335, 0.5008, 0.538], ["Si", 0.4993, 0.8328, 0.5374], ["Si", 0.4994, 0.3327, 0.5384], ["Si", 0.6656, 0.6668, 0.538], ["Si", 0.8326, 0.999, 0.5377], ["Si", 0.6658, 0.167, 0.5379], ["Si", 0.8331, 0.4998, 0.5383], ["Si", 0.0002, 0.8336, 0.5376], ["Si", 0.9996, 0.3335, 0.537], ["C", 0.1667, 0.5, 0.5241], ["C", 0.3333, 0.8333, 0.5241], ["C", 0.1667, 1.0, 0.5241], ["C", 0.3333, 0.3333, 0.5241], ["C", 0.5, 0.6667, 0.5241], ["C", 0.5, 0.1667, 0.5241], ["C", 0.6667, 0.5, 0.5241], ["C", 0.8333, 0.8333, 0.5241], ["C", 0.6667, 1.0, 0.5241], ["C", 0.8333, 0.3333, 0.5241], ["C", 0.0, 0.6667, 0.5241], ["C", 0.0, 0.1667, 0.5241], ["Si", 0.1667, 0.5, 0.4832], ["Si", 0.3333, 0.8333, 0.4832], ["Si", 0.1667, 1.0, 0.4832], ["Si", 0.3333, 0.3333, 0.4832], ["Si", 0.5, 0.6667, 0.4832], ["Si", 0.5, 0.1667, 0.4832], ["Si", 0.6667, 0.5, 0.4832], ["Si", 0.8333, 0.8333, 0.4832], ["Si", 0.6667, 1.0, 0.4832], ["Si", 0.8333, 0.3333, 0.4832], ["Si", 0.0, 0.6667, 0.4832], ["Si", 0.0, 0.1667, 0.4832], ["C", 0.1667, 0.6667, 0.4696], ["C", 0.3333, 0.0, 0.4696], ["C", 0.1667, 0.1667, 0.4696], ["C", 0.3333, 0.5, 0.4696], ["C", 0.5, 0.8333, 0.4696], ["C", 0.5, 0.3333, 0.4696], ["C", 0.6667, 0.6667, 0.4696], ["C", 0.8333, 0.0, 0.4696], ["C", 0.6667, 0.1667, 0.4696], ["C", 0.8333, 0.5, 0.4696], ["C", 0.0, 0.8333, 0.4696], ["C", 0.0, 0.3333, 0.4696], ["Si", 0.1667, 0.6667, 0.4288], ["Si", 0.3333, 0.0, 0.4288], ["Si", 0.1667, 0.1667, 0.4288], ["Si", 0.3333, 0.5, 0.4288], ["Si", 0.5, 0.8333, 0.4288], ["Si", 0.5, 0.3333, 0.4288], ["Si", 0.6667, 0.6667, 0.4288], ["Si", 0.8333, 0.0, 0.4288], ["Si", 0.6667, 0.1667, 0.4288], ["Si", 0.8333, 0.5, 0.4288], ["Si", 0.0, 0.8333, 0.4288], ["Si", 0.0, 0.3333, 0.4288], ["C", 1.0, 0.5, 0.4153], ["C", 0.1667, 0.8333, 0.4153], ["C", 0.0, 0.0, 0.4153], ["C", 0.1667, 0.3333, 0.4153], ["C", 0.3333, 0.6667, 0.4153], ["C", 0.3333, 0.1667, 0.4153], ["C", 0.5, 0.5, 0.4153], ["C", 0.6667, 0.8333, 0.4153], ["C", 0.5, 1.0, 0.4153], ["C", 0.6667, 0.3333, 0.4153], ["C", 0.8333, 0.6667, 0.4153], ["C", 0.8333, 0.1667, 0.4153], ["Si", 1.0, 0.5, 0.3744], ["Si", 0.1667, 0.8333, 0.3744], ["Si", 0.0, 0.0, 0.3744], ["Si", 0.1667, 0.3333, 0.3744], ["Si", 0.3333, 0.6667, 0.3744], ["Si", 0.3333, 0.1667, 0.3744], ["Si", 0.5, 0.5, 0.3744], ["Si", 0.6667, 0.8333, 0.3744], ["Si", 0.5, 1.0, 0.3744], ["Si", 0.6667, 0.3333, 0.3744], ["Si", 0.8333, 0.6667, 0.3744], ["Si", 0.8333, 0.1667, 0.3744], ["C", 0.1667, 0.6667, 0.3608], ["C", 0.3333, 0.0, 0.3608], ["C", 0.1667, 0.1667, 0.3608], ["C", 0.3333, 0.5, 0.3608], ["C", 0.5, 0.8333, 0.3608], ["C", 0.5, 0.3333, 0.3608], ["C", 0.6667, 0.6667, 0.3608], ["C", 0.8333, 0.0, 0.3608], ["C", 0.6667, 0.1667, 0.3608], ["C", 0.8333, 0.5, 0.3608], ["C", 0.0, 0.8333, 0.3608], ["C", 0.0, 0.3333, 0.3608], ["H", 0.1667, 0.6667, 0.3377], ["H", 0.3333, 0.0, 0.3377], ["H", 0.1667, 0.1667, 0.3377], ["H", 0.3333, 0.5, 0.3377], ["H", 0.5, 0.8333, 0.3377], ["H", 0.5, 0.3333, 0.3377], ["H", 0.6667, 0.6667, 0.3377], ["H", 0.8333, 0.0, 0.3377], ["H", 0.6667, 0.1667, 0.3377], ["H", 0.8333, 0.5, 0.3377], ["H", 0.0, 0.8333, 0.3377], ["H", 0.0, 0.3333, 0.3377], ["Si", 0.0001, 0.5013, 0.0021], ["Si", 0.1592, 0.8317, 0.999], ["Si", 0.0006, 0.999, 0.0007], ["Si", 0.1673, 0.337, 0.0011], ["Si", 0.3339, 0.6731, 0.0009], ["Si", 0.337, 0.1658, 0.999], ["Si", 0.493, 0.4993, 0.9988], ["Si", 0.6709, 0.8372, 0.9995], ["Si", 0.513, 0.0018, 0.997], ["Si", 0.6693, 0.3351, 0.0017], ["Si", 0.832, 0.6664, 0.0027], ["Si", 0.8371, 0.1712, 0.0023], ["C", 0.1657, 0.6696, 0.0134], ["C", 0.337, 0.997, 0.0105], ["C", 0.1693, 0.1677, 0.0126], ["C", 0.3327, 0.5041, 0.014], ["C", 0.5044, 0.8361, 0.0132], ["C", 0.5003, 0.3353, 0.0126], ["C", 0.6624, 0.6658, 0.0126], ["C", 0.8358, 0.0026, 0.0136], ["C", 0.6673, 0.167, 0.0144], ["C", 0.8336, 0.5012, 0.0153], ["C", 0.9994, 0.8346, 0.0154], ["C", 0.0028, 0.3359, 0.0152], ["Si", 0.1663, 0.6675, 0.0545], ["Si", 0.3344, 0.9992, 0.0532], ["Si", 0.1672, 0.1666, 0.0541], ["Si", 0.3335, 0.501, 0.0546], ["Si", 0.5011, 0.8344, 0.0542], ["Si", 0.4998, 0.3338, 0.0541], ["Si", 0.665, 0.6663, 0.0541], ["Si", 0.8336, 0.0001, 0.0546], ["Si", 0.6659, 0.1659, 0.0547], ["Si", 0.8334, 0.5001, 0.0553], ["Si", 0.0004, 0.8337, 0.0552], ["Si", 0.0006, 0.3338, 0.0553], ["C", 0.1667, 0.5, 0.0679], ["C", 0.3333, 0.8333, 0.0679], ["C", 0.1667, 1.0, 0.0679], ["C", 0.3333, 0.3333, 0.0679], ["C", 0.5, 0.6667, 0.0679], ["C", 0.5, 0.1667, 0.0679], ["C", 0.6667, 0.5, 0.0679], ["C", 0.8333, 0.8333, 0.0679], ["C", 0.6667, 1.0, 0.0679], ["C", 0.8333, 0.3333, 0.0679], ["C", 0.0, 0.6667, 0.0679], ["C", 0.0, 0.1667, 0.0679], ["Si", 0.1667, 0.5, 0.1088], ["Si", 0.3333, 0.8333, 0.1088], ["Si", 0.1667, 1.0, 0.1088], ["Si", 0.3333, 0.3333, 0.1088], ["Si", 0.5, 0.6667, 0.1088], ["Si", 0.5, 0.1667, 0.1088], ["Si", 0.6667, 0.5, 0.1088], ["Si", 0.8333, 0.8333, 0.1088], ["Si", 0.6667, 1.0, 0.1088], ["Si", 0.8333, 0.3333, 0.1088], ["Si", 0.0, 0.6667, 0.1088], ["Si", 0.0, 0.1667, 0.1088], ["C", 0.1667, 0.6667, 0.1224], ["C", 0.3333, 0.0, 0.1224], ["C", 0.1667, 0.1667, 0.1224], ["C", 0.3333, 0.5, 0.1224], ["C", 0.5, 0.8333, 0.1224], ["C", 0.5, 0.3333, 0.1224], ["C", 0.6667, 0.6667, 0.1224], ["C", 0.8333, 0.0, 0.1224], ["C", 0.6667, 0.1667, 0.1224], ["C", 0.8333, 0.5, 0.1224], ["C", 0.0, 0.8333, 0.1224], ["C", 0.0, 0.3333, 0.1224], ["Si", 0.1667, 0.6667, 0.1632], ["Si", 0.3333, 0.0, 0.1632], ["Si", 0.1667, 0.1667, 0.1632], ["Si", 0.3333, 0.5, 0.1632], ["Si", 0.5, 0.8333, 0.1632], ["Si", 0.5, 0.3333, 0.1632], ["Si", 0.6667, 0.6667, 0.1632], ["Si", 0.8333, 0.0, 0.1632], ["Si", 0.6667, 0.1667, 0.1632], ["Si", 0.8333, 0.5, 0.1632], ["Si", 0.0, 0.8333, 0.1632], ["Si", 0.0, 0.3333, 0.1632], ["C", 1.0, 0.5, 0.1767], ["C", 0.1667, 0.8333, 0.1767], ["C", 0.0, 0.0, 0.1767], ["C", 0.1667, 0.3333, 0.1767], ["C", 0.3333, 0.6667, 0.1767], ["C", 0.3333, 0.1667, 0.1767], ["C", 0.5, 0.5, 0.1767], ["C", 0.6667, 0.8333, 0.1767], ["C", 0.5, 1.0, 0.1767], ["C", 0.6667, 0.3333, 0.1767], ["C", 0.8333, 0.6667, 0.1767], ["C", 0.8333, 0.1667, 0.1767], ["Si", 1.0, 0.5, 0.2176], ["Si", 0.1667, 0.8333, 0.2176], ["Si", 0.0, 0.0, 0.2176], ["Si", 0.1667, 0.3333, 0.2176], ["Si", 0.3333, 0.6667, 0.2176], ["Si", 0.3333, 0.1667, 0.2176], ["Si", 0.5, 0.5, 0.2176], ["Si", 0.6667, 0.8333, 0.2176], ["Si", 0.5, 1.0, 0.2176], ["Si", 0.6667, 0.3333, 0.2176], ["Si", 0.8333, 0.6667, 0.2176], ["Si", 0.8333, 0.1667, 0.2176], ["C", 0.1667, 0.6667, 0.2312], ["C", 0.3333, 0.0, 0.2312], ["C", 0.1667, 0.1667, 0.2312], ["C", 0.3333, 0.5, 0.2312], ["C", 0.5, 0.8333, 0.2312], ["C", 0.5, 0.3333, 0.2312], ["C", 0.6667, 0.6667, 0.2312], ["C", 0.8333, 0.0, 0.2312], ["C", 0.6667, 0.1667, 0.2312], ["C", 0.8333, 0.5, 0.2312], ["C", 0.0, 0.8333, 0.2312], ["C", 0.0, 0.3333, 0.2312], ["H", 0.1667, 0.6667, 0.2543], ["H", 0.3333, 0.0, 0.2543], ["H", 0.1667, 0.1667, 0.2543], ["H", 0.3333, 0.5, 0.2543], ["H", 0.5, 0.8333, 0.2543], ["H", 0.5, 0.3333, 0.2543], ["H", 0.6667, 0.6667, 0.2543], ["H", 0.8333, 0.0, 0.2543], ["H", 0.6667, 0.1667, 0.2543], ["H", 0.8333, 0.5, 0.2543], ["H", 0.0, 0.8333, 0.2543], ["H", 0.0, 0.3333, 0.2543], ["Si", 0.3093, 0.4183, 0.9433], ["Ca", 0.4673, 0.8326, 0.8556], ["O", 0.3823, 0.3164, 0.7261], ["O", 0.8272, 0.5437, 0.6701], ["O", 0.9114, 0.7978, 0.9193], ["O", 0.5328, 0.7185, 0.7162], ["O", 0.3963, 0.988, 0.8767], ["O", 0.6224, 0.3026, 0.7309], ["O", 0.3496, 0.1664, 0.964], ["O", 0.9935, 0.63, 0.829], ["Si", 0.0611, 0.5381, 0.8136], ["Si", 0.3443, 0.1734, 0.9292], ["O", 0.6232, 0.6151, 0.829], ["O", 0.8365, 0.3298, 0.9213], ["O", 0.9497, 0.3709, 0.8061], ["O", 0.1757, 0.0984, 0.6738], ["O", 0.7091, 0.3305, 0.8742], ["O", 0.3321, 0.6944, 0.9662], ["O", 0.6662, 0.3347, 0.6295], ["Si", 0.8644, 0.3614, 0.8877], ["O", 0.3321, 0.8929, 0.8262], ["Ca", 0.2988, 0.847, 0.7767], ["O", 0.8988, 0.244, 0.8746], ["O", 0.6946, 0.9884, 0.8587], ["O", 0.4973, 0.9244, 0.7348], ["O", 0.6433, 0.5535, 0.7228], ["Si", 0.9935, 0.3084, 0.6397], ["O", 0.8092, 0.8364, 0.7276], ["O", 0.7638, 0.7207, 0.7813], ["Si", 0.5566, 0.5778, 0.861], ["Si", 0.8391, 0.3374, 0.9548], ["O", 0.8243, 0.6832, 0.6261], ["O", 0.0009, 0.4635, 0.6292], ["O", 0.2869, 0.4578, 0.6929], ["O", 0.8429, 0.1948, 0.9672], ["O", 0.118, 0.8199, 0.964], ["Ca", 0.3285, 0.3321, 0.6568], ["O", 0.2375, 0.0099, 0.9179], ["O", 0.2366, 0.0155, 0.7826], ["O", 0.1617, 0.5413, 0.842], ["Si", 0.3482, 0.7037, 0.9314], ["O", 0.1443, 0.3246, 0.6256], ["O", 0.4971, 0.9837, 0.6271], ["O", 0.1648, 0.8634, 0.6288], ["O", 0.0981, 0.2495, 0.7292], ["Si", 0.8164, 0.8678, 0.7625], ["O", 0.6383, 0.84, 0.6281], ["O", 0.9717, 0.0515, 0.8736], ["Si", 0.4372, 0.7959, 0.7089], ["O", 0.5179, 0.4181, 0.8717], ["O", 0.9836, 0.5273, 0.883], ["O", 0.6943, 0.3363, 0.9668], ["Si", 0.1328, 0.9863, 0.6466], ["O", 0.3522, 0.6949, 0.6287], ["O", 0.4588, 0.4864, 0.9634], ["O", 0.0029, 0.84, 0.6689], ["O", 0.1738, 0.35, 0.9659], ["Si", 0.6423, 0.9419, 0.94], ["Si", 0.2605, 0.373, 0.7221], ["Ca", 0.9843, 0.0832, 0.695], ["O", 0.6504, 0.6958, 0.8866], ["O", 0.8386, 0.6783, 0.9677], ["Ca", 0.102, 0.5349, 0.6869], ["O", 0.2946, 0.4796, 0.7519], ["O", 0.258, 0.7687, 0.916], ["O", 0.9992, 0.2918, 0.6733], ["Si", 0.7846, 0.677, 0.8989], ["O", 0.5554, 0.0046, 0.9617], ["O", 0.4027, 0.5788, 0.8608], ["Si", 0.6944, 0.3798, 0.6628], ["O", 0.7678, 0.0301, 0.9154], ["O", 0.9817, 0.4824, 0.9669], ["O", 0.0078, 0.0005, 0.6268], ["O", 0.9842, 0.9907, 0.7668], ["O", 0.2908, 0.2887, 0.9225], ["O", 0.7128, 0.9372, 0.7682], ["Si", 0.6732, 0.7062, 0.7096], ["Si", 0.4959, 0.8424, 0.6413], ["O", 0.2402, 0.2512, 0.7825], ["Si", 0.8264, 0.067, 0.8804], ["Ca", 0.4776, 0.2278, 0.78], ["Si", 0.2574, 0.464, 0.842], ["O", 0.1479, 0.616, 0.785], ["O", 0.8479, 0.1753, 0.6259], ["Si", 0.6645, 0.5648, 0.7981], ["O", 0.509, 0.4718, 0.7797], ["O", 0.5116, 0.8157, 0.9208], ["Si", 0.6411, 0.0287, 0.7543], ["O", 0.2957, 0.1374, 0.6271], ["O", 0.9194, 0.4331, 0.7228], ["Si", 0.9948, 0.6581, 0.8628], ["O", 0.7617, 0.156, 0.733], ["O", 0.6858, 0.857, 0.9641], ["O", 0.5489, 0.3648, 0.6795], ["O", 0.2285, 0.0716, 0.8554], ["Si", 0.9707, 0.8209, 0.9523], ["O", 0.8521, 0.6692, 0.8684], ["O", 0.4929, 0.4943, 0.6281], ["Si", 0.2546, 0.8962, 0.8972], ["Si", 0.5471, 0.385, 0.7145], ["Si", 0.6054, 0.3716, 0.8935], ["Si", 0.1086, 0.1215, 0.8507], ["Si", 0.3552, 0.036, 0.8431], ["O", 0.7084, 0.4442, 0.8009], ["Si", 0.1275, 0.0748, 0.7871], ["O", 0.7274, 0.2718, 0.6822], ["O", 0.5023, 0.239, 0.9144], ["O", 0.7096, 0.5151, 0.9132], ["Si", 0.3404, 0.4256, 0.7803], ["O", 0.1226, 0.8057, 0.8757], ["O", 0.4898, 0.8562, 0.6759], ["Ca", 0.0334, 0.3949, 0.7587], ["O", 0.5896, 0.092, 0.7802], ["O", 0.051, 0.0679, 0.8182], ["O", 0.3171, 0.4912, 0.8093], ["O", 0.4816, 0.1803, 0.8293], ["Ca", 0.7182, 0.2498, 0.8219], ["O", 0.1884, 0.3, 0.8529], ["O", 0.2684, 0.7104, 0.7139], ["O", 0.3046, 0.5392, 0.9228], ["Si", 0.7653, 0.2957, 0.7166], ["O", 0.725, 0.7228, 0.6766], ["O", 0.9934, 0.9742, 0.9654], ["Si", 0.8509, 0.7036, 0.6601]]}, "structure_after_r2scan": {"lattice_angstrom": [[9.228, 5.328, 0.0], [-9.228, 5.328, 0.0], [0.0, 0.0, 46.292]], "sites_fractional": [["Si", 0.9993, 0.4951, 0.5931], ["Si", 0.1658, 0.8378, 0.5932], ["Si", 0.9996, 0.0001, 0.5914], ["Si", 0.165, 0.3316, 0.5896], ["Si", 0.3343, 0.6685, 0.5926], ["Si", 0.3278, 0.1613, 0.5919], ["Si", 0.4985, 0.4984, 0.5937], ["Si", 0.6617, 0.832, 0.5923], ["Si", 0.4975, 0.998, 0.5915], ["Si", 0.6643, 0.333, 0.5932], ["Si", 0.8314, 0.6701, 0.5912], ["Si", 0.8318, 0.1643, 0.5904], ["C", 0.1644, 0.6668, 0.5809], ["C", 0.3327, 0.9985, 0.5781], ["C", 0.1651, 0.1661, 0.5772], ["C", 0.3322, 0.501, 0.5789], ["C", 0.4979, 0.8326, 0.5774], ["C", 0.4979, 0.3304, 0.5794], ["C", 0.6637, 0.6666, 0.5786], ["C", 0.8307, 0.997, 0.5788], ["C", 0.665, 0.1667, 0.5792], ["C", 0.8332, 0.5, 0.5802], ["C", 0.9996, 0.8336, 0.5779], ["C", 0.998, 0.3322, 0.577], ["Si", 0.1661, 0.6668, 0.5386], ["Si", 0.3332, 0.9996, 0.5377], ["Si", 0.1665, 0.1665, 0.5372], ["Si", 0.3336, 0.5007, 0.538], ["Si", 0.4994, 0.8327, 0.5374], ["Si", 0.4995, 0.3325, 0.5383], ["Si", 0.6657, 0.6668, 0.5379], ["Si", 0.8328, 0.9988, 0.5377], ["Si", 0.6659, 0.1667, 0.5379], ["Si", 0.8334, 0.4998, 0.5383], ["Si", 0.0002, 0.8335, 0.5376], ["Si", 0.9996, 0.3334, 0.537], ["C", 0.1667, 0.5, 0.5241], ["C", 0.3333, 0.8333, 0.5241], ["C", 0.1667, 1.0, 0.5241], ["C", 0.3333, 0.3333, 0.5241], ["C", 0.5, 0.6667, 0.5241], ["C", 0.5, 0.1667, 0.5241], ["C", 0.6667, 0.5, 0.5241], ["C", 0.8333, 0.8333, 0.5241], ["C", 0.6667, 1.0, 0.5241], ["C", 0.8333, 0.3333, 0.5241], ["C", 0.0, 0.6667, 0.5241], ["C", 0.0, 0.1667, 0.5241], ["Si", 0.1667, 0.5, 0.4832], ["Si", 0.3333, 0.8333, 0.4832], ["Si", 0.1667, 1.0, 0.4832], ["Si", 0.3333, 0.3333, 0.4832], ["Si", 0.5, 0.6667, 0.4832], ["Si", 0.5, 0.1667, 0.4832], ["Si", 0.6667, 0.5, 0.4832], ["Si", 0.8333, 0.8333, 0.4832], ["Si", 0.6667, 1.0, 0.4832], ["Si", 0.8333, 0.3333, 0.4832], ["Si", 0.0, 0.6667, 0.4832], ["Si", 0.0, 0.1667, 0.4832], ["C", 0.1667, 0.6667, 0.4696], ["C", 0.3333, 0.0, 0.4696], ["C", 0.1667, 0.1667, 0.4696], ["C", 0.3333, 0.5, 0.4696], ["C", 0.5, 0.8333, 0.4696], ["C", 0.5, 0.3333, 0.4696], ["C", 0.6667, 0.6667, 0.4696], ["C", 0.8333, 0.0, 0.4696], ["C", 0.6667, 0.1667, 0.4696], ["C", 0.8333, 0.5, 0.4696], ["C", 0.0, 0.8333, 0.4696], ["C", 0.0, 0.3333, 0.4696], ["Si", 0.1667, 0.6667, 0.4288], ["Si", 0.3333, 0.0, 0.4288], ["Si", 0.1667, 0.1667, 0.4288], ["Si", 0.3333, 0.5, 0.4288], ["Si", 0.5, 0.8333, 0.4288], ["Si", 0.5, 0.3333, 0.4288], ["Si", 0.6667, 0.6667, 0.4288], ["Si", 0.8333, 0.0, 0.4288], ["Si", 0.6667, 0.1667, 0.4288], ["Si", 0.8333, 0.5, 0.4288], ["Si", 0.0, 0.8333, 0.4288], ["Si", 0.0, 0.3333, 0.4288], ["C", 1.0, 0.5, 0.4153], ["C", 0.1667, 0.8333, 0.4153], ["C", 0.0, 0.0, 0.4153], ["C", 0.1667, 0.3333, 0.4153], ["C", 0.3333, 0.6667, 0.4153], ["C", 0.3333, 0.1667, 0.4153], ["C", 0.5, 0.5, 0.4153], ["C", 0.6667, 0.8333, 0.4153], ["C", 0.5, 1.0, 0.4153], ["C", 0.6667, 0.3333, 0.4153], ["C", 0.8333, 0.6667, 0.4153], ["C", 0.8333, 0.1667, 0.4153], ["Si", 1.0, 0.5, 0.3744], ["Si", 0.1667, 0.8333, 0.3744], ["Si", 0.0, 0.0, 0.3744], ["Si", 0.1667, 0.3333, 0.3744], ["Si", 0.3333, 0.6667, 0.3744], ["Si", 0.3333, 0.1667, 0.3744], ["Si", 0.5, 0.5, 0.3744], ["Si", 0.6667, 0.8333, 0.3744], ["Si", 0.5, 1.0, 0.3744], ["Si", 0.6667, 0.3333, 0.3744], ["Si", 0.8333, 0.6667, 0.3744], ["Si", 0.8333, 0.1667, 0.3744], ["C", 0.1667, 0.6667, 0.3608], ["C", 0.3333, 0.0, 0.3608], ["C", 0.1667, 0.1667, 0.3608], ["C", 0.3333, 0.5, 0.3608], ["C", 0.5, 0.8333, 0.3608], ["C", 0.5, 0.3333, 0.3608], ["C", 0.6667, 0.6667, 0.3608], ["C", 0.8333, 0.0, 0.3608], ["C", 0.6667, 0.1667, 0.3608], ["C", 0.8333, 0.5, 0.3608], ["C", 0.0, 0.8333, 0.3608], ["C", 0.0, 0.3333, 0.3608], ["H", 0.1667, 0.6667, 0.3377], ["H", 0.3333, 0.0, 0.3377], ["H", 0.1667, 0.1667, 0.3377], ["H", 0.3333, 0.5, 0.3377], ["H", 0.5, 0.8333, 0.3377], ["H", 0.5, 0.3333, 0.3377], ["H", 0.6667, 0.6667, 0.3377], ["H", 0.8333, 0.0, 0.3377], ["H", 0.6667, 0.1667, 0.3377], ["H", 0.8333, 0.5, 0.3377], ["H", 0.0, 0.8333, 0.3377], ["H", 0.0, 0.3333, 0.3377], ["Si", 0.0008, 0.5003, 0.0018], ["Si", 0.1602, 0.8308, 0.9988], ["Si", 0.0007, 0.9979, 0.0001], ["Si", 0.168, 0.3357, 0.0005], ["Si", 0.3345, 0.6717, 0.0007], ["Si", 0.3376, 0.1647, 0.9985], ["Si", 0.4938, 0.4982, 0.9986], ["Si", 0.671, 0.8356, 0.9993], ["Si", 0.5132, 0.0004, 0.9968], ["Si", 0.6698, 0.334, 0.0013], ["Si", 0.8322, 0.665, 0.0022], ["Si", 0.8375, 0.1699, 0.0021], ["C", 0.1664, 0.6686, 0.0132], ["C", 0.3373, 0.9964, 0.0102], ["C", 0.1698, 0.1666, 0.0121], ["C", 0.3331, 0.503, 0.0137], ["C", 0.5045, 0.8348, 0.0131], ["C", 0.5008, 0.334, 0.0123], ["C", 0.6631, 0.6646, 0.0124], ["C", 0.8362, 0.0015, 0.0134], ["C", 0.6675, 0.166, 0.0142], ["C", 0.8341, 0.5005, 0.015], ["C", 0.9997, 0.8335, 0.0151], ["C", 0.0036, 0.3348, 0.0149], ["Si", 0.1662, 0.6672, 0.0544], ["Si", 0.3344, 0.9988, 0.0531], ["Si", 0.1671, 0.1663, 0.0539], ["Si", 0.3334, 0.5008, 0.0544], ["Si", 0.5011, 0.8341, 0.0541], ["Si", 0.5, 0.3336, 0.0539], ["Si", 0.665, 0.666, 0.054], ["Si", 0.8338, 0.0, 0.0544], ["Si", 0.6658, 0.1656, 0.0546], ["Si", 0.8334, 0.5, 0.0551], ["Si", 0.0003, 0.8335, 0.055], ["Si", 0.0009, 0.3336, 0.0551], ["C", 0.1667, 0.5, 0.0679], ["C", 0.3333, 0.8333, 0.0679], ["C", 0.1667, 1.0, 0.0679], ["C", 0.3333, 0.3333, 0.0679], ["C", 0.5, 0.6667, 0.0679], ["C", 0.5, 0.1667, 0.0679], ["C", 0.6667, 0.5, 0.0679], ["C", 0.8333, 0.8333, 0.0679], ["C", 0.6667, 1.0, 0.0679], ["C", 0.8333, 0.3333, 0.0679], ["C", 0.0, 0.6667, 0.0679], ["C", 0.0, 0.1667, 0.0679], ["Si", 0.1667, 0.5, 0.1088], ["Si", 0.3333, 0.8333, 0.1088], ["Si", 0.1667, 1.0, 0.1088], ["Si", 0.3333, 0.3333, 0.1088], ["Si", 0.5, 0.6667, 0.1088], ["Si", 0.5, 0.1667, 0.1088], ["Si", 0.6667, 0.5, 0.1088], ["Si", 0.8333, 0.8333, 0.1088], ["Si", 0.6667, 1.0, 0.1088], ["Si", 0.8333, 0.3333, 0.1088], ["Si", 0.0, 0.6667, 0.1088], ["Si", 0.0, 0.1667, 0.1088], ["C", 0.1667, 0.6667, 0.1224], ["C", 0.3333, 0.0, 0.1224], ["C", 0.1667, 0.1667, 0.1224], ["C", 0.3333, 0.5, 0.1224], ["C", 0.5, 0.8333, 0.1224], ["C", 0.5, 0.3333, 0.1224], ["C", 0.6667, 0.6667, 0.1224], ["C", 0.8333, 0.0, 0.1224], ["C", 0.6667, 0.1667, 0.1224], ["C", 0.8333, 0.5, 0.1224], ["C", 0.0, 0.8333, 0.1224], ["C", 0.0, 0.3333, 0.1224], ["Si", 0.1667, 0.6667, 0.1632], ["Si", 0.3333, 0.0, 0.1632], ["Si", 0.1667, 0.1667, 0.1632], ["Si", 0.3333, 0.5, 0.1632], ["Si", 0.5, 0.8333, 0.1632], ["Si", 0.5, 0.3333, 0.1632], ["Si", 0.6667, 0.6667, 0.1632], ["Si", 0.8333, 0.0, 0.1632], ["Si", 0.6667, 0.1667, 0.1632], ["Si", 0.8333, 0.5, 0.1632], ["Si", 0.0, 0.8333, 0.1632], ["Si", 0.0, 0.3333, 0.1632], ["C", 1.0, 0.5, 0.1767], ["C", 0.1667, 0.8333, 0.1767], ["C", 0.0, 0.0, 0.1767], ["C", 0.1667, 0.3333, 0.1767], ["C", 0.3333, 0.6667, 0.1767], ["C", 0.3333, 0.1667, 0.1767], ["C", 0.5, 0.5, 0.1767], ["C", 0.6667, 0.8333, 0.1767], ["C", 0.5, 1.0, 0.1767], ["C", 0.6667, 0.3333, 0.1767], ["C", 0.8333, 0.6667, 0.1767], ["C", 0.8333, 0.1667, 0.1767], ["Si", 1.0, 0.5, 0.2176], ["Si", 0.1667, 0.8333, 0.2176], ["Si", 0.0, 0.0, 0.2176], ["Si", 0.1667, 0.3333, 0.2176], ["Si", 0.3333, 0.6667, 0.2176], ["Si", 0.3333, 0.1667, 0.2176], ["Si", 0.5, 0.5, 0.2176], ["Si", 0.6667, 0.8333, 0.2176], ["Si", 0.5, 1.0, 0.2176], ["Si", 0.6667, 0.3333, 0.2176], ["Si", 0.8333, 0.6667, 0.2176], ["Si", 0.8333, 0.1667, 0.2176], ["C", 0.1667, 0.6667, 0.2312], ["C", 0.3333, 0.0, 0.2312], ["C", 0.1667, 0.1667, 0.2312], ["C", 0.3333, 0.5, 0.2312], ["C", 0.5, 0.8333, 0.2312], ["C", 0.5, 0.3333, 0.2312], ["C", 0.6667, 0.6667, 0.2312], ["C", 0.8333, 0.0, 0.2312], ["C", 0.6667, 0.1667, 0.2312], ["C", 0.8333, 0.5, 0.2312], ["C", 0.0, 0.8333, 0.2312], ["C", 0.0, 0.3333, 0.2312], ["H", 0.1667, 0.6667, 0.2543], ["H", 0.3333, 0.0, 0.2543], ["H", 0.1667, 0.1667, 0.2543], ["H", 0.3333, 0.5, 0.2543], ["H", 0.5, 0.8333, 0.2543], ["H", 0.5, 0.3333, 0.2543], ["H", 0.6667, 0.6667, 0.2543], ["H", 0.8333, 0.0, 0.2543], ["H", 0.6667, 0.1667, 0.2543], ["H", 0.8333, 0.5, 0.2543], ["H", 0.0, 0.8333, 0.2543], ["H", 0.0, 0.3333, 0.2543], ["Si", 0.3128, 0.4161, 0.9431], ["Ca", 0.4788, 0.8273, 0.8576], ["O", 0.3869, 0.3053, 0.7255], ["O", 0.8301, 0.5418, 0.6693], ["O", 0.9178, 0.7947, 0.9187], ["O", 0.5404, 0.7155, 0.7162], ["O", 0.4028, 0.9818, 0.8766], ["O", 0.6302, 0.2963, 0.7299], ["O", 0.3522, 0.1633, 0.9635], ["O", 0.0022, 0.6222, 0.8286], ["Si", 0.0661, 0.5259, 0.8136], ["Si", 0.3497, 0.172, 0.9288], ["O", 0.6297, 0.6077, 0.8279], ["O", 0.8398, 0.3277, 0.9213], ["O", 0.9531, 0.359, 0.8063], ["O", 0.183, 0.0965, 0.6734], ["O", 0.7171, 0.3246, 0.874], ["O", 0.3336, 0.6926, 0.9659], ["O", 0.6687, 0.3325, 0.629], ["Si", 0.8723, 0.3575, 0.8879], ["O", 0.3461, 0.8823, 0.8263], ["Ca", 0.301, 0.8302, 0.7757], ["O", 0.9122, 0.2422, 0.8758], ["O", 0.7056, 0.9944, 0.858], ["O", 0.5093, 0.923, 0.7351], ["O", 0.647, 0.5452, 0.7219], ["Si", 0.9956, 0.3082, 0.6396], ["O", 0.8172, 0.827, 0.7271], ["O", 0.7704, 0.7106, 0.7804], ["Si", 0.5641, 0.5707, 0.8599], ["Si", 0.8404, 0.3358, 0.9548], ["O", 0.8269, 0.684, 0.6258], ["O", 0.0025, 0.4624, 0.6289], ["O", 0.2918, 0.4506, 0.6933], ["O", 0.8436, 0.1928, 0.9668], ["O", 0.1199, 0.8186, 0.9636], ["Ca", 0.3322, 0.3296, 0.6559], ["O", 0.2428, 0.0096, 0.9166], ["O", 0.2454, 0.0019, 0.7846], ["O", 0.1658, 0.5274, 0.8418], ["Si", 0.3509, 0.7009, 0.9314], ["O", 0.146, 0.324, 0.6253], ["O", 0.4974, 0.9813, 0.6269], ["O", 0.1656, 0.862, 0.6282], ["O", 0.1012, 0.2366, 0.7283], ["Si", 0.8271, 0.8592, 0.7619], ["O", 0.6402, 0.8399, 0.6277], ["O", 0.9766, 0.0434, 0.8731], ["Si", 0.4458, 0.7941, 0.7093], ["O", 0.5268, 0.4114, 0.8705], ["O", 0.9913, 0.5226, 0.8826], ["O", 0.6953, 0.3343, 0.9663], ["Si", 0.1371, 0.9861, 0.6459], ["O", 0.3541, 0.6941, 0.6285], ["O", 0.4613, 0.4853, 0.9631], ["O", 0.0034, 0.8407, 0.6685], ["O", 0.1756, 0.3474, 0.9651], ["Si", 0.6441, 0.9392, 0.9399], ["Si", 0.2641, 0.3604, 0.7219], ["Ca", 0.9871, 0.0745, 0.6929], ["O", 0.6579, 0.6917, 0.8851], ["O", 0.8394, 0.6768, 0.9671], ["Ca", 0.114, 0.5303, 0.688], ["O", 0.2966, 0.4653, 0.7518], ["O", 0.26, 0.7646, 0.9158], ["O", 0.0043, 0.2903, 0.6731], ["Si", 0.7919, 0.6736, 0.8981], ["O", 0.5563, 0.0016, 0.9612], ["O", 0.4104, 0.5712, 0.8597], ["Si", 0.6994, 0.3771, 0.6622], ["O", 0.7708, 0.0243, 0.9151], ["O", 0.9827, 0.4812, 0.9665], ["O", 0.0115, 0.0017, 0.6266], ["O", 0.9963, 0.9759, 0.7666], ["O", 0.298, 0.2886, 0.9219], ["O", 0.7286, 0.935, 0.7672], ["Si", 0.6782, 0.6993, 0.7094], ["Si", 0.4978, 0.841, 0.6411], ["O", 0.2518, 0.2373, 0.7811], ["Si", 0.8352, 0.0647, 0.8806], ["Ca", 0.4901, 0.2212, 0.7804], ["Si", 0.2636, 0.453, 0.8418], ["O", 0.1523, 0.6008, 0.7847], ["O", 0.8505, 0.1753, 0.6257], ["Si", 0.6712, 0.5553, 0.7973], ["O", 0.5159, 0.4648, 0.7789], ["O", 0.514, 0.8137, 0.9202], ["Si", 0.6556, 0.0265, 0.754], ["O", 0.2979, 0.1369, 0.6265], ["O", 0.9285, 0.4278, 0.7228], ["Si", 0.0021, 0.6526, 0.8623], ["O", 0.7713, 0.1509, 0.7315], ["O", 0.685, 0.8522, 0.9638], ["O", 0.5521, 0.3571, 0.6789], ["O", 0.234, 0.0603, 0.854], ["Si", 0.9725, 0.8189, 0.9521], ["O", 0.8599, 0.6649, 0.8677], ["O", 0.4944, 0.4925, 0.6277], ["Si", 0.2595, 0.8929, 0.8969], ["Si", 0.5515, 0.3763, 0.7139], ["Si", 0.6129, 0.3663, 0.893], ["Si", 0.115, 0.1122, 0.8504], ["Si", 0.3629, 0.025, 0.8425], ["O", 0.7131, 0.433, 0.8003], ["Si", 0.1371, 0.0631, 0.7873], ["O", 0.737, 0.2712, 0.6813], ["O", 0.5072, 0.2345, 0.9138], ["O", 0.7164, 0.5114, 0.9123], ["Si", 0.346, 0.4124, 0.7799], ["O", 0.1303, 0.8011, 0.8748], ["O", 0.494, 0.853, 0.676], ["Ca", 0.0342, 0.3775, 0.7587], ["O", 0.6098, 0.0932, 0.78], ["O", 0.0581, 0.064, 0.8176], ["O", 0.3183, 0.4733, 0.809], ["O", 0.4895, 0.1699, 0.8291], ["Ca", 0.7246, 0.2316, 0.8225], ["O", 0.1976, 0.29, 0.8532], ["O", 0.2777, 0.7086, 0.7152], ["O", 0.3092, 0.5374, 0.9223], ["Si", 0.7743, 0.2922, 0.7157], ["O", 0.7258, 0.7183, 0.6762], ["O", 0.9933, 0.9717, 0.9647], ["Si", 0.8533, 0.7015, 0.6596]]}, "definitions": "The barrier for holes is the channel's valence edge less the insulator's, and that for electrons is the insulator's conduction edge less the channel's. By our own rule, the glass's valence edge passes over one filled level for every 20 anions, which in oxides usually puts it 0.2 to 0.7 eV under the highest, and with nitrogen can put it further. Its conduction edge passes over up to as many empty levels that are spread over fewer than ten atoms.", "run_times": ["r²SCAN and HSE06 on the channel's crystal (8 atoms): 8 s on 16 vCPUs (Intel Xeon).", "melt, quench and vibrations of the glass with PET-MAD, 6 runs (112 atoms): 963 to 2,879 s each on 4 vCPUs (AMD EPYC, Intel Xeon).", "r²SCAN relaxation of the glass in the DFT code, 6 runs (112 atoms): 143 to 340 s each on 16 vCPUs (AMD EPYC).", "levels of the glass in the DFT code, once with HSE06 and twice with dielectric-dependent PBE0, 6 runs (112 atoms): 212 to 683 s each on 16 vCPUs (AMD EPYC, Intel Xeon).", "melt and quench of the insulator on the channel with PET-MAD, 10 runs (292 atoms): 801 to 4,091 s each on 16 vCPUs (AMD EPYC, Intel Xeon).", "r²SCAN relaxation of the stack in the DFT code, 10 runs (388 atoms): 167 to 301 s each on 16 vCPUs (AMD EPYC)."]}